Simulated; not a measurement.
{"formula": "Rb2AgCl2F2", "space_group": "I4/mmm", "property": "magnetic ground state among collinear orders", "method": {"name": "r²SCAN", "program": "dft", "known_error": "On oxides and halides that come out as metals without a U in our tests, it told rightly whether a magnet has a net moment or is an antiferromagnet in 25 of 44, and gave moments to 32 of 38 that have no magnetic order. Its competing phases and elements may have used any of our builds. Put on one zero, their energies agreed within 0.13 meV per atom in nine of ten, but about one magnetic run in fifty ended in another state."}, "notes": ["The moments are spins alone, and a site's is that within a sphere whose radius is about 0.4 of its atom's shortest bond.", "Without a U, r²SCAN can turn an insulating oxide or halide with moments into a metal.", "r²SCAN can give a metal moments that are too large, or that the real one lacks, and can choose the wrong order."], "caution": "Some of these results are doubtful; see the notes after them.", "values": {"magnetic_order": "ferromagnetic", "kind_of_order_is_decided_in_this_method": false, "net_moment_μB_per_formula_unit": 1.0, "magnetisation_T": 0.071, "site_moments_μB": {"Ag": 0.48, "Cl": 0.11, "F": 0.13}, "spin_polarisation_at_fermi_level_percent": -76, "whole_band_gap_of_the_insulating_spin_eV": 4.52, "list_of_orders": [{"order": "spins opposed in none of the Ag–Ag pairs at 4.60 Å and all at 8.40 Å", "energy_meV_per_magnetic_atom": -0.7}, {"order": "spins opposed in none of the Ag–Ag pairs at 4.60 Å and half at 8.40 Å", "energy_meV_per_magnetic_atom": 0.0}, {"order": "parallel spins", "energy_meV_per_magnetic_atom": 0}, {"order": "spins opposed in 1/4 of the Ag–Ag pairs at 4.60 Å and 3/4 at 8.40 Å", "energy_meV_per_magnetic_atom": 1.8}, {"order": "spins opposed in all of the Ag–Ag pairs at 4.60 Å and half at 8.40 Å (0.2 μB on Ag)", "energy_meV_per_magnetic_atom": 40}]}, "structure": {"cell": {"a": 4.596, "c": 15.484}, "sites": [["Rb", "4e", 0, 0, 0.3783], ["Ag", "2a", 0, 0, 0], ["Cl", "4e", 0, 0, 0.16], ["F", "4c", 0, 0.5, 0]], "relaxed_in": "r²SCAN", "starting_structure": "a calculated one from the Alexandria database"}, "ground_state": {"method": "r²SCAN", "program": "dft", "energy_above_hull_meV_per_atom": 0}, "notes_on_the_results": {"notes": ["By their coarse meshes of k-points, the list's energies can be several meV off.", "The polarisation is averaged over about 0.1 eV, and is negative since it favours the minority spin.", "The magnetic order is undecided, since the lowest states are too close to rank with confidence. One of them has opposed spins and no net moment, and the values are for another. The pairs that F bridges at over 140° are Ag–F–Ag at 4.60 Å (180°).", "No state is clearly lower than this one, of those found from seven collinear starts. The list's distances and energies, per Ag, are from rougher runs with fewer k-points, on the structure relaxed from parallel spins. With the full k-points, and relaxed only where that promised a gain, the best other state lies 0.3 meV per Ag lower. That is so slight that parallel spins are shown by convention. The list leaves out further states, from +24 up.", "The Ag ions lie on a symmetry axis and, by a rough count from the net moment, may have their d level partly filled, and no run started from a Jahn–Teller distortion that alternates from ion to ion. So r²SCAN could have missed a gap that needs such a distortion, or an order of the orbitals or charges.", "It is a half-metal, with its gap in the majority spin. The polarisation's average reaches an edge of that gap, so the polarisation isn't a half-metal's 100% in the other spin, and the crystal may only be near one."]}}